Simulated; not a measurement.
{"formula": "HgTe", "space_group": "F-43m", "property": "the optical frequencies, with the atoms that move in each", "method": {"name": "lattice dynamics at Γ, starting from the crystal as relaxed in HSE06+D3", "program": "our DFT code", "run_in": "HSE06+D3", "as_run": ["Our DFT code calculated the vibrations at Γ from displacements in HSE06+D3, for the relaxed crystal. No second code here has checked a metal's vibrations in a hybrid."], "in_general": "The harmonic frequencies at the zone centre of the primitive cell are calculated in the ground state's own method and magnetic order, for a metal or an insulator. They leave out the longitudinal shift, anharmonicity and the rest of the zone, so they can't show that a crystal is stable. Against 15 or more crystals' measurements, r²SCAN's and HSE06's highest frequency was typically 2 or 3% off, more if soft. Our DFT code gives the force constants, or VASP the forces on displaced atoms, from which our own scripts take them. The scripts impose the crystal's symmetry and the acoustic sum rule, and find the modes."}, "notes": ["Our DFT code calculated the vibrations at Γ from displacements in HSE06+D3, for the relaxed crystal. No second code here has checked a metal's vibrations in a hybrid."], "values": {"lowest_optical_vibration_at_Γ_in_cm⁻¹": 117, "highest_vibration_at_Γ_without_the_longitudinal_shift_in_cm⁻¹": 117}, "structure": {"cell": {"a": 6.448}, "sites": [["Hg", "4a", 0, 0, 0], ["Te", "4c", 0.25, 0.25, 0.25]], "relaxed_in": "HSE06+D3", "starting_structure": "a measured one from the Crystallography Open Database"}, "notes_on_the_results": {"notes": ["Optical vibrations at Γ in cm⁻¹: 117 (×3). Its kinetic energy is 61% Te and 39% Hg.", "Each element's frequency in cm⁻¹, if one of its atoms moved in every primitive cell, all in step, with the other atoms held, as a root mean square over sites and directions: Hg 73 and Te 92. The root mean square of all the frequencies at Γ, with the three acoustic ones as zero, is 83 cm⁻¹."]}, "run_times": {"this_calculation": ["Our DFT code, HSE06+D3 finite-difference Γ-point phonons with their ground state (2 atoms, 15×15×15 k-mesh): 5.0 min on 32 vCPUs (Intel Xeon).", "Our DFT code, r²SCAN+rVV10 single point with band energies, 3 runs (2 atoms, 9×9×9 k-mesh): from 3 s (bands at 2 k-points) to 10 s (bands at 332 k-points) on 4 vCPUs (Intel Xeon), summing to 20 s.", "Together these used 2.7 vCPU-hours."]}}